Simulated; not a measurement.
{"formula": "Cu2MgSiTe3S", "space_group": "Cm", "property": "quasiparticle band gap", "method": {"name": "G₀W₀ from r²SCAN with the DFT code's correction for the incomplete basis, without phonons or spin–orbit coupling, but for the values that name the coupling", "program": "The DFT code, with the basis correction from", "known_error": "In our tests on 40 compounds of Cu, G₀W₀ from r²SCAN with the basis correction and the self-energy's diagonal alone missed 26 measured band gaps by 0.3 eV on average (by 14% in the median) and by 0.8 at worst, and was too wide in 6 and too narrow in 20. It lay from 0.19 eV below to 0.78 eV above the 14 measured optical gaps, which excitons can lower, and differed from them by 7% in the median. Spin–orbit coupling was included in those tests."}, "notes": ["For the gap with spin–orbit coupling, each band edge is moved as the coupling moves it in r²SCAN.", "Coordinates of k are in the reciprocal axes of the conventional cell."], "caution": "Some of these results are doubtful; see the notes after them.", "values": {"band_gap_eV": 1.9, "gap_type": "direct, or nearly so", "valence_top_at": "Γ", "conduction_bottom_at": "Γ", "least_direct_gap_eV": 1.9, "numerical_error_eV": 0.25, "quasiparticle_weight_at_valence_top": 0.74, "quasiparticle_weight_at_conduction_bottom": 0.78, "gap_between_the_same_states_in_r²SCAN_eV": 1.24, "gap_between_the_same_states_with_bare_exchange_eV": 8.2, "band_gap_with_spin_orbit_eV": 1.82, "least_direct_gap_with_spin_orbit_eV": 1.82}, "structure": {"cell": {"a": 8.384, "b": 8.391, "c": 6.968, "beta": 125.8}, "sites": [["Cu", "4b", 0, 0.225, 0], ["Mg", "2a", 0.4545, 0, 0.4455], ["Si", "2a", 0.0048, 0, 0.4664], ["Te", "2a", 0.6314, 0, 0.2041], ["Te", "4b", 0.1253, 0.2365, 0.7413], ["S", "2a", 0.0916, 0, 0.2256]], "relaxed_in": "r²SCAN+rVV10", "starting_structure": "a calculated one from the Open Quantum Materials Database"}, "ground_state": {"method": "r²SCAN+rVV10", "program": "dft", "energy_above_hull_meV_per_atom": 87, "band_gap_eV": 1.18, "band_gap_with_spin_orbit_eV": 1.1, "magnetic_order": "none"}, "notes_on_the_results": {"notes": ["G₀W₀ starts from r²SCAN without rVV10, whose gap on this structure is 1.20 eV.", "Other k-points, in another valley or along a flat band, lie so near an edge in energy that whether the gap is direct is too close to tell. Taken at face value, the conduction band is 0.01 eV higher at the zone-boundary point k = (1, 0, −0.5) than at Γ.", "In r²SCAN+rVV10 the conduction-band bottom is at the zone-boundary point k = (1, 0, −0.5), where G₀W₀'s band is too near its own bottom to tell which is lower.", "On 64 k-points, with the screening and the empty bands cut off at 100 eV, G₀W₀'s gap is an unconverged 1.61 eV between the final edge states. Extrapolating the mesh, from 32 and 64 points, changes that by +0.01 eV. The DFT code's own correction for the incomplete basis, taken from two further runs on that finer mesh, one without it and one with it and with the program's own choice of bands and screening cutoff, changes it by +0.28 eV. The numerical error is about ±0.25 eV, mostly from the basis. The basis's share of that error isn't measured for this crystal, but is taken as 40% of the correction, and at least 0.25 eV.", "The compact d levels of Cu converge very slowly with the basis in GW, so where they form a band edge, the gap rests on the DFT code's correction for that basis, and may be off by a few tenths of an eV.", "As is usual, this G₀W₀ takes only the self-energy's diagonal, and linearises the quasiparticle equation. The weights Z are from the runs without the basis correction.", "The DFT code gives the quasiparticle levels and their correction for the basis, and our own scripts extrapolate them in k-points and interpolate them onto a denser mesh of k-points."]}, "run_times": {"this_property": ["G₀W₀@r²SCAN quasiparticle energies with their ground state, 2 runs (8 atoms, 504 bands, 100 eV screening cutoff): 19 s (32 k-points) and 57 s (4×4×4 k-mesh) on 16 vCPUs (AMD EPYC).", "r²SCAN+rVV10 single point with band energies, 2 runs (8 atoms, 60 k-points): 11 s (bands at 2 k-points) and 14 s (bands at 22 k-points) on 4 vCPUs (AMD EPYC).", "G₀W₀@r²SCAN quasiparticle energies without the basis correction, with their ground state (8 atoms, 4×4×4 k-mesh, 504 bands, 100 eV screening cutoff): 6.5 min on 4 vCPUs (Intel Xeon).", "G₀W₀@r²SCAN quasiparticle energies with the basis correction, with their ground state (8 atoms, 4×4×4 k-mesh, 318 bands, 100 eV screening cutoff): 5.6 min on 4 vCPUs (Intel Xeon).", "r²SCAN single point, 2 runs (8 atoms): 10 s (60 k-points) and 24 s (200 k-points) on 4 vCPUs (AMD EPYC).", "r²SCAN single point with band energies, 2 runs (8 atoms, 60 k-points): 10 s (bands at 21 k-points) and 30 s (bands at 106 k-points) on 4 vCPUs (AMD EPYC).", "r²SCAN+SOC single point with band energies (8 atoms, 60 k-points, with a search for the band edges over many further k-points): 23 s on 16 vCPUs (AMD EPYC).", "r²SCAN single point with band energies (8 atoms, 60 k-points, bands at 2 k-points): 10 s on 4 vCPUs (AMD EPYC).", "Together these used 82 vCPU-minutes."]}}